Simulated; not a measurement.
{"formula": "Mg6Ga5Ge", "space_group": "Cmmm", "property": "orbital make-up of the electronic states", "method": {"name": "r²SCAN, with Löwdin's projections of the states", "program": "our DFT code", "known_error": "In our tests on 61 crystals, our DFT code and VASP agreed within 0.05 eV on a centre and 1 point on a share nine times in ten, but another choice of orbitals often changes a share by 10 to 60% of itself, and typically moves a centre by 0.1 eV, or by 0.3 for an early metal's d and 0.7 for a metal's p."}, "notes": ["Our DFT code projects the states on free atoms' orbitals, made orthogonal by Löwdin's method, and our own script averages over energy, so counts and shares are approximate.", "A shell's centre is the mean energy of the middle 80% of its filled states, over all its element's atoms, and its marks are the means around their 10% and 90% points. Its count includes its share of the bonds, so a formally empty shell has one too.", "Energies are from the Fermi level, and states are counted down to −17 eV. A shell may have gaps between its marks, so its centre is a mean and needn't be a level. Weight in a distant band can pull a mark far out, and the centre too.", "Densities of states are of both spins, and are converged to about 5%, except beside narrow peaks and in dips. Those at the Fermi level are averaged over about 0.1 eV, so beside a steep edge they take in its tail.", "The rest of the states lies in shells that aren't named, such as most elements' outer s, or in no orbital, as between the atoms. Most metals' empty p shells aren't projected on, so their neighbours' counts and shares take in part of that weight."], "values": {"filled_shells": {"Ga 4s": {"electrons_per_atom": 1.5, "centre_eV": -6.04, "lower_mark_eV": -9.1, "upper_mark_eV": -1.7}, "Ga 4p": {"electrons_per_atom": 2.8, "centre_eV": -3.15, "lower_mark_eV": -7.5, "upper_mark_eV": -0.6}, "Ge 4s": {"electrons_per_atom": 1.7, "centre_eV": -8.26, "lower_mark_eV": -10.5, "upper_mark_eV": -2.7}, "Ge 4p": {"electrons_per_atom": 3.4, "centre_eV": -3.12, "lower_mark_eV": -6.5, "upper_mark_eV": -0.8}}, "states_at_the_fermi_level_per_eV_per_atom": 0.34, "mean_states_per_eV_per_atom_in_ranges_from_the_fermi_level": {"−1.5 to 0 eV": 0.33, "−0.3 to 0 eV": 0.32, "0 to 0.3 eV": 0.35, "0 to 1.5 eV": 0.34}, "shares_at_the_fermi_level_percent": {"Ga 4p": 53, "Ga 4s": 11, "Ge 4p": 10, "Ge 4s": 2, "the rest": 25}, "states_at_the_fermi_level_per_eV_per_atom_of_its_element": {"Ga 4s": 0.086, "Ga 4p": 0.43, "Ge 4s": 0.071, "Ge 4p": 0.41}}, "structure": {"cell": {"a": 4.291, "b": 12.896, "c": 8.02}, "sites": [["Mg", "4k", 0, 0, 0.2567], ["Mg", "8n", 0, 0.3338, 0.2473], ["Ga", "2b", 0.5, 0, 0], ["Ga", "4i", 0, 0.1632, 0], ["Ga", "4j", 0, 0.1725, 0.5], ["Ge", "2c", 0.5, 0, 0.5]], "relaxed_in": "r²SCAN", "starting_structure": "a calculated one from the Alexandria database"}, "ground_state": {"method": "r²SCAN", "program": "our DFT code", "energy_above_hull_meV_per_atom": 97, "magnetic_order": "none"}, "notes_on_the_results": {"notes": ["Within 1.5 eV of the Fermi level the density of states, per eV and atom and averaged over about 0.1 eV, is highest (0.39) at the upper end of that range. Within 1.5 eV of the Fermi level it is lowest (0.29) at −0.80 eV."]}, "run_times": {"this_property": ["Our DFT code, r²SCAN single point with density of states (12 atoms, 405 k-points, 2,048-point k-mesh for the density of states): 35 s on 16 vCPUs (AMD EPYC)."]}}